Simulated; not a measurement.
{"formula": "Ba3P3O10Cl", "space_group": "Pca2_1", "property": "the band gap in LAK, TASK, mTASK or HLE17, semilocal stand-ins for a hybrid", "method": {"name": "a meta-GGA made for gaps, starting from the crystal as relaxed in r²SCAN", "program": "VASP 6.6.1", "settings": {"functional": "LAK"}, "run_in": "LAK", "in_general": "Each meta-GGA is self-consistent on the ground state's structure and magnetic order, without spin–orbit coupling. Against measured gaps, our mean signed errors for s–p semiconductors and for insulators over 4.5 eV were: TASK +0.1 and −0.5 eV, mTASK +0.4 and +0.5, LAK −0.2 and −2.4, HLE17 −0.3 and −1.7, and r²SCAN −0.6 and −2.5. All were low for oxides with empty d shells, and TASK averaged −0.7 in oxides and fluorides. VASP gives the levels, and our own scripts find the band edges. Any check in GPAW calls Libxc through a wrapper of our own for LAK and HLE17, and makes some of its PAW files afresh."}, "structure": {"cell": {"a": 14.265, "b": 5.607, "c": 14.203}, "sites": [["Ba", "4a", 0.0582, 0.0126, 0], ["Ba", "4a", 0.1838, 0.5013, 0.4265], ["Ba", "4a", 0.2027, 0.9981, 0.7127], ["P", "4a", 0.0327, 0.4997, 0.6537], ["P", "4a", 0.0833, 0.5132, 0.8605], ["P", "4a", 0.1789, 0.4904, 0.1306], ["O", "4a", 0.0085, 0.5159, 0.9361], ["O", "4a", 0.0243, 0.5377, 0.7637], ["O", "4a", 0.0484, 0.2415, 0.6315], ["O", "4a", 0.0686, 0.4099, 0.1247], ["O", "4a", 0.0988, 0.6769, 0.6103], ["O", "4a", 0.1381, 0.2809, 0.8577], ["O", "4a", 0.1469, 0.731, 0.8652], ["O", "4a", 0.1864, 0.7347, 0.0854], ["O", "4a", 0.2096, 0.4855, 0.2322], ["O", "4a", 0.2219, 0.2904, 0.072], ["Cl", "4a", 0.1204, 0.9979, 0.3605]], "relaxed_in": "r²SCAN", "starting_structure": "a measured one from the Crystallography Open Database"}, "values": {"band_gap_in_LAK_in_eV": 5.87, "excess_of_the_least_direct_gap_over_the_band_gap_in_LAK_in_eV": 0}, "notes_on_the_results": {"notes": ["Band gap in LAK, by VASP, on the structure that r²SCAN gave: 5.87 eV, direct, at Γ.", "Band gap in r²SCAN itself, by our DFT code in the ground state: 6.02 eV, direct, at Γ."]}, "run_times": {"this_calculation": ["VASP, LAK ground state and band-edge search (68 atoms, 8 k-points): 61 min on 16 vCPUs (AMD EPYC)."]}}